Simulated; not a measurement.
{"formula": "AgCdAlTe3", "space_group": "Cm", "property": "point defect", "of": {"defect": "In on Cd's site"}, "method": {"name": "HSE06 supercell at one k-point, with the atoms held where r²SCAN+rVV10 left them after a search in PBEsol, and corrected for its size", "program": "VASP 6.6.1, with our DFT code for the band gap and the permittivities, and pydefect 0.10.1 for the correction"}, "notes": ["Charges from +1 to −1 were calculated, in a supercell of 48 atoms whose images lie 10.9 Å apart. There, at one mean-value k-point, away from Γ, VASP relaxed twelve defect structures with PBEsol, and then, with r²SCAN+rVV10, the best at each charge that the defect held. A relaxation stops, often at its first step in the second functional, once it is predicted to gain under 4 meV more in the first or 8 meV in the second, and that gain is counted. One that runs out of steps may have up to 50 meV left. The size correction (after Kumagai and Oba) uses a static permittivity of 9.8 to 10.3 by axis.", "The remaining notes are on the crystal's structure and ground state.", "r²SCAN+rVV10 puts Cu's and Ag's filled d levels too high, so such a compound's gap is typically 0.6 to 1.1 eV too narrow, and can close."], "caution": "Some of these results are doubtful; see the notes after them.", "values": {"host_band_gap_eV": 1.32, "stable_charges": [1, -1], "further_charges_may_be_stable": true, "transition_levels": [{"charges": "+1/-1", "above_valence_band_eV": 1.28, "below_conduction_band_eV": 0.05}]}, "structure": {"cell": {"a": 14.828, "b": 4.427, "c": 6.434, "beta": 115.74}, "sites": [["Ag", "2a", 0, 0, 0], ["Cd", "2a", 0.3283, 0, 0.3257], ["Al", "2a", 0.6595, 0, 0.6421], ["Te", "2a", 0.1602, 0, 0.8833], ["Te", "2a", 0.5014, 0, 0.2558], ["Te", "2a", 0.8242, 0, 0.5899]], "relaxed_in": "r²SCAN+rVV10", "starting_structure": "a calculated one, made by putting other elements into a structure from the Materials Project or the Crystallography Open Database and relaxing it with the learned potential PET-OMat"}, "ground_state": {"method": "r²SCAN+rVV10", "program": "our DFT code", "energy_above_hull_meV_per_atom": 20, "magnetic_order": "none"}, "notes_on_the_results": {"notes": ["VASP then ran HSE06 on four of the defect's structures and on the perfect cell, with the atoms held. Those are the states that were stable in r²SCAN or might become so, and the hybrid hasn't tested any other charge. The valence-band top is the perfect cell's highest level, moved by r²SCAN's step from its k-point to the true top, and the gap of 1.3 eV is HSE06's by our DFT code. These values leave out spin–orbit coupling, which narrows the ground state's gap by 0.07 eV.", "As the Fermi level rises through the gap, the defect's charge goes from +1 to −1. (+1/−1) lies 1.28 eV above the valence-band top and 0.05 eV below the conduction-band bottom. It takes more than one electron at once, but there the charge 0 lies 0.03 eV higher by a hydrogen-like estimate, so near that a negative U isn't shown.", "Counting from the valence-band top, the study from r²SCAN+rVV10's energies, in the same gap, has (+1/0) at 1.16 eV; (0/−1) at 1.20 eV. That study's energy at a charge of 0 isn't plain r²SCAN's, whose self-interaction tends to spread a carrier. The trapped electron's energy is taken from its orbital, as calculated in the same structure without that carrier. Not all of that study's levels are settled.", "At a charge of +1, it has 4 Te at 2.79 to 2.85 Å, where Cd had 4 Te at 2.79 to 2.86 Å. At a charge of −1, it has 3 Te at 2.93 to 3.07 Å, 1 Ag at 3.05 Å, 1 Cd at 3.14 Å and 1 Al at 3.18 Å, where Cd had 4 Te at 2.79 to 2.86 Å (of which 1 Te is now 4.35 Å away), and lies 2.0 Å off the site.", "At a charge of −1 it has moved so far that it is really an interstitial beside a vacancy. Only the nearest neighbours are listed, so longer bonds may be left out.", "A charge of 0 came out stable in r²SCAN, and here its energy is only an estimate, so the level that skips it may be false.", "The level (+1/−1) lies so near the conduction-band bottom that the charge −1 may not be stable."], "on_the_method": {"known_error": "Twenty donors' levels were 0.13 eV from measured ones on average, but the eight deeper than 0.1 eV were 0.3 off and the worst 1.2."}}, "run_times": {"this_property": ["Our DFT code, r²SCAN single point, 2 runs (6 atoms): 5 s (48 k-points) and 29 s (192 k-points) on 4 vCPUs.", "Our DFT code, r²SCAN single point with band energies (6 atoms, 135 k-points, bands at 164 k-points): 17 s on 16 vCPUs (Intel Xeon).", "Our DFT code, r²SCAN single point with band energies (6 atoms, 135 k-points, bands at 21 k-points): 22 s on 4 vCPUs (Intel Xeon Platinum 8488C).", "Our DFT code, HSE06 single point with band energies (6 atoms, 72 k-points, bands at 2 k-points): 77 s on 16 vCPUs (AMD EPYC).", "Our DFT code, HSE06 single point (6 atoms, 72 k-points): 59 s on 16 vCPUs (AMD EPYC).", "Our DFT code, r²SCAN single point with band energies (6 atoms, 135 k-points, bands at 4 k-points): 14 s on 4 vCPUs (AMD EPYC).", "Our DFT code, r²SCAN DFPT Γ-point phonons, permittivity and Born charges with their ground state (6 atoms, 135 k-points, further k-points of its own for the field's response): 66 s on 16 vCPUs (AMD EPYC).", "pydefect, finite-size charge corrections, 19 runs: 1 to 4 s each on 4 vCPUs (AMD EPYC), summing to 46 s.", "Its runs, timed or not, include those on the perfect crystal, and the semilocal search for the defect's structures."]}}